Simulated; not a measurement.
{"formula": "Cu2SiO3", "space_group": "Imm2", "property": "Seebeck coefficient against doping and temperature", "of": {"carriers": "electrons"}, "method": {"name": "Boltzmann equation at a constant relaxation time, on HSE06's bands with spin–orbit coupling, as our own script fitted them to its levels and r²SCAN's", "program": "The DFT code and BoltzTraP2 26.3.1", "known_error": "In our tests on 16 doped crystals with gaps under 1 eV in r²SCAN, it missed 66 measured coefficients by 20 μV/K in the median, and nine in ten by under 70."}, "notes": ["BoltzTraP2 interpolated the bands from 199 k-points that symmetry leaves distinct, and misses further points near the edges by about 1 meV.", "Each mass is that of one parabolic band with as many electrons and the same conductivity or Seebeck coefficient.", "The values without an axis are for grains of all orientations side by side.", "While one sign of carrier conducts, the coefficient depends on how the relaxation time changes with energy, and not on its length. The second set of values has scattering in proportion to the density of states, which in doped crystals missed measurements by more, nearly always falling short, and sometimes had the wrong sign.", "The highest power factor is sought among the dopings of 10¹⁷ to 10²¹ per cm³ that give the coefficient the carriers' own sign, and leave the Fermi level within 0.5 eV of the gap.", "Doping only moves the Fermi level in the static crystal's bands, which is crude at 10²¹ per cm³. Phonon drag and polarons are left out, and whether the crystal can be so doped or so heated isn't calculated.", "The remaining notes are on the crystal's structure and ground state.", "r²SCAN binds monovalent Cu in oxides too weakly against divalent Cu and the metal, by about 0.1 eV for each Cu atom in our test against measurement. So it makes Cu₂O unstable against CuO and Cu, though the real one is stable.", "r²SCAN puts Cu's and Ag's filled d levels too high, so such a compound's gap is typically 0.8 to 1.5 eV too narrow, and can close."], "caution": "Some of these results are doubtful; see the notes after them.", "structure": {"cell": {"a": 2.834, "b": 10.689, "c": 4.382}, "sites": [["Cu", "4d", 0, 0.278, 0], ["Si", "2a", 0, 0, 0.0418], ["O", "2b", 0, 0.5, 0.341], ["O", "4d", 0, 0.1264, 0.2458]], "relaxed_in": "r²SCAN", "starting_structure": "a guess, made by putting other elements into a known structure and scaling its cell"}, "values": {"net_doping_per_cm3": [1e+18, 1e+19, 1e+20, 1e+21], "seebeck_coefficient_microvolt_per_K": {"300 K": [-424, -232, -78, null], "600 K": [-514, -317, -139, null], "900 K": [-567, -370, -184, null]}, "seebeck_coefficient_with_scattering_by_density_of_states_microvolt_per_K": {"300 K": [-375, -188, -50, null], "600 K": [-464, -270, -98, null], "900 K": [-516, -319, -136, null]}, "seebeck_coefficient_by_axis_microvolt_per_K": {"a": {"300 K": [-423, -230, -77, null], "600 K": [-512, -316, -138, null], "900 K": [-566, -369, -182, null]}, "b": {"300 K": [-426, -233, -78, null], "600 K": [-515, -318, -139, null], "900 K": [-568, -371, -184, null]}, "c": {"300 K": [-424, -232, -78, null], "600 K": [-514, -318, -139, null], "900 K": [-568, -371, -185, null]}}, "conductivity_over_relaxation_time_1e18_per_ohm_m_s": {"300 K": [0.048, 0.48, 4.7, null], "600 K": [0.047, 0.47, 4.5, null], "900 K": [0.045, 0.45, 4.4, null]}, "conductivity_over_relaxation_time_by_axis_1e18_per_ohm_m_s": {"a": {"300 K": [0.049, 0.49, 4.6, null], "600 K": [0.047, 0.47, 4.5, null], "900 K": [0.045, 0.45, 4.3, null]}, "b": {"300 K": [0.059, 0.59, 5.7, null], "600 K": [0.057, 0.57, 5.6, null], "900 K": [0.056, 0.55, 5.4, null]}, "c": {"300 K": [0.037, 0.37, 3.6, null], "600 K": [0.036, 0.36, 3.5, null], "900 K": [0.035, 0.35, 3.4, null]}}, "fermi_level_above_the_conduction_band_bottom_eV": {"300 K": [-0.06, 0.01, 0.13, null], "600 K": [-0.18, -0.06, 0.11, null], "900 K": [-0.32, -0.14, 0.08, null]}, "conductivity_mass_in_electron_masses": {"300 K": [0.58, 0.59, 0.61, null], "600 K": [0.6, 0.6, 0.62, null], "900 K": [0.62, 0.63, 0.64, null]}, "seebeck_mass_in_electron_masses": {"300 K": [0.58, 0.59, 0.58, null], "600 K": [0.58, 0.59, 0.59, null], "900 K": [0.59, 0.59, 0.6, null]}, "highest_power_factor_over_relaxation_time_1e10_W_per_m_K2_s": {"300 K": 3.2, "600 K": 8.7, "900 K": 16}, "doping_at_that_power_factor_per_cm3": {"300 K": 4e+19, "600 K": 1e+20, "900 K": 2e+20}, "seebeck_coefficient_at_that_power_factor_microvolt_per_K": {"300 K": -138, "600 K": -136, "900 K": -134}, "gap_of_these_bands_eV": 2.34}, "ground_state": {"method": "r²SCAN", "program": "dft", "energy_above_hull_meV_per_atom": 231, "magnetic_order": "none"}, "notes_on_the_results": {"notes": ["The bands are r²SCAN's, corrected by a fit to HSE06's own levels at 79 k-points. Near the edges the fit misses a point that is left out of it by about 9 meV, on average.", "The bands have a gap of 2.34 eV, against a gap of 0.93 eV in r²SCAN with spin–orbit coupling.", "Within 0.3 eV of their bottom, the conduction bands have minima at Γ (one valley). Near the valence band's top the fit misses one of HSE06's own levels by 32 meV.", "A null Seebeck coefficient at one doping is where the Fermi level would lie over 0.5 eV beyond the gap, which wasn't calculated.", "The remaining notes are on the crystal's structure and ground state.", "The crystal's relaxation moved far from the starting structure."]}, "run_times": {"this_property": ["r²SCAN+SOC single point with band energies, 4 runs (6 atoms, 320 k-points): from 10 s (bands at 72 k-points) to 11 s (bands at 56 k-points) on 16 vCPUs (AMD EPYC), summing to 43 s.", "r²SCAN+SOC single point with band energies (6 atoms, 320 k-points, bands at 27 k-points): 20 s on 4 vCPUs (AMD EPYC).", "Gaussian-process model of a hybrid's correction to the bands, 4 runs: 2 to 3 s each on 4 vCPUs (AMD EPYC), summing to 11 s.", "HSE06+SOC single point with band energies, 3 runs (6 atoms, 135 k-points, light settings): from 44 s to 58 s (both of those: bands at 15 k-points) on 16 vCPUs (AMD EPYC), summing to 2.5 min.", "BoltzTraP2, band interpolation and Boltzmann transport (6 atoms, 10 bands, 199 irreducible k-points): 11 s on 4 vCPUs (AMD EPYC).", "BoltzTraP2, band interpolation and search for valleys (6 atoms, 10 bands, 199 irreducible k-points): 5 s on 4 vCPUs (AMD EPYC).", "Together these used 55 vCPU-minutes."]}}